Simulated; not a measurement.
{"formula": "Ni3(BO3)2", "space_group": "Pnnm", "property": "the electronic and static permittivities, Born charges and optical vibrations at Γ", "method": {"name": "the dielectric response, starting from the crystal as relaxed in B3LYP", "program": "our DFT code", "run_in": "B3LYP", "as_run": ["Our DFT code calculated the response to a field and the vibrations at Γ by perturbation theory in B3LYP, for the relaxed crystal, in its magnetic order and averaged over that order's domains. The force constants come from a coarser k-mesh than usual, on which soft polar vibrations come out too soft."], "by_quantity": ["birefringence: B3LYP, of the electrons alone, at long wavelengths; in size", "refractive index: B3LYP, of the electrons alone, at long wavelengths"], "in_general": "Perturbation theory gives the electronic permittivity and, except in most magnets, the Born charges. Where it can't take the ground state's functional, another stands in. Harmonic vibrations give the ions' part. Against measurements, r²SCAN's electronic permittivity was typically 5% off (HSE06's 2%), at worst 31% high or 66% low, and the top frequency 3%. Across 120 crystals, r²SCAN's static permittivity was typically 4% off below 20, and 21% above. Our DFT code gives the electrons' response and force constants. A repeat uses VASP. Our own scripts take slopes where runs give only forces or Berry phases, impose symmetry and sum rules, find the modes, and apply Gonze and Lee's formulas."}, "notes": ["Our DFT code calculated the response to a field and the vibrations at Γ by perturbation theory in B3LYP, for the relaxed crystal, in its magnetic order and averaged over that order's domains. The force constants come from a coarser k-mesh than usual, on which soft polar vibrations come out too soft."], "values": {"electronic_permittivity": 3.72, "static_permittivity": 7.9, "refractive_index": 1.929, "birefringence": 0.057, "lowest_optical_vibration_at_Γ_in_cm⁻¹": 126, "highest_vibration_at_Γ_without_the_longitudinal_shift_in_cm⁻¹": 1267, "highest_vibration_at_Γ_with_the_longitudinal_shift_in_cm⁻¹": 1393}, "structure": {"cell": {"a": 4.486, "b": 5.483, "c": 8.377}, "sites": [["Ni", "2a", 0, 0, 0], ["Ni", "4f", 0, 0.5, 0.1843], ["B", "4g", 0.4594, 0.2529, 0], ["O", "4g", 0.2467, 0.6778, 0], ["O", "8h", 0.1988, 0.7015, 0.3612]], "relaxed_in": "B3LYP", "starting_structure": "a measured one from the Crystallography Open Database"}, "notes_on_the_results": {"notes": ["Electronic permittivity ε∞, with the ions held: 3.86 along a, 3.68 along b and 3.63 along c, with a mean of 3.72. Well below the gap and above the vibrations, the mean gives a refractive index of 1.929, and the birefringence is 0.057.", "Born charges in e, as means over directions: Ni1 +2.01 (principal values +1.39, +2.08 and +2.56), Ni2 +2.23 (principal values +2.03, +2.26 and +2.42), B +2.30 (principal values +1.19, +2.39 and +3.31), O1 −1.91 (principal values −2.73, −1.72 and −1.30), O2 −1.81 (principal values −2.21, −1.73 and −1.50).", "Static permittivity, with the ions free and the cell held: 8.28 along a, 8.36 along b and 7.11 along c, with a mean of 7.92. Of the 4.19 that the ions add to the mean, 0.89 comes from the vibration at 316 cm⁻¹ (kinetic energy 48% O and 43% Ni), 0.70 from that at 300 cm⁻¹ (45% Ni, 44% O and 11% B) and 0.67 from that at 352 cm⁻¹ (50% Ni and 45% O). The lowest vibration that adds 0.1 or more is at 241 cm⁻¹ (85% Ni and 12% O), and adds 0.37. The polar vibrations' mean frequency, weighted by what each adds and taken over inverse squares, is 336 cm⁻¹. That leaves out those under 204 cm⁻¹, which together add only 0.07.", "Optical vibrations at Γ, without the longitudinal shift, run from 126 to 1267 cm⁻¹, and number 63. The lowest one's kinetic energy is 57% Ni and 36% O, and the highest one's 74% B and 26% O. With the field that a long polar wave brings, the highest frequency in any direction is 1393 cm⁻¹."]}, "run_times": {"this_calculation": ["Our DFT code, B3LYP DFPT Γ-point phonons with their ground state (44 atoms, 12 k-points, spin-polarised): 4.5 h on 32 vCPUs (AMD EPYC).", "Our DFT code, B3LYP single point (44 atoms, 12 k-points, spin-polarised): 14 min on 16 vCPUs (Intel Xeon).", "Our DFT code, B3LYP DFPT permittivity and Born charges with their ground state (44 atoms, 12 k-points, spin-polarised): 27 min on 32 vCPUs (AMD EPYC).", "Together these used 163 vCPU-hours."]}}